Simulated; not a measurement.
{"formula": "Ag2BeGeS4", "space_group": "I-4", "property": "piezoelectric response", "method": {"name": "r²SCAN, from the Berry phases and stresses of strained cells, the Born charges and the vibrations at Γ, at 0 K", "program": "dft", "known_error": "In our tests of r²SCAN on three crystals like wurtzite, d₃₃ was 2 to 20% from the measured one, and a soft crystal's coefficients, or those whose electrons' and atoms' parts largely cancel, can be much further off."}, "notes": ["The coefficients are the independent ones of one domain, in Voigt's notation, with x along a and y in the plane of a and b. e is for a held strain, and d for a free crystal.", "The remaining notes are on the crystal's structure and ground state.", "r²SCAN puts Cu's and Ag's filled d levels too high, so such a compound's gap is typically 0.6 to 1.1 eV too narrow, and can close."], "values": {"largest_longitudinal_e_C_per_m2": 0.27, "largest_longitudinal_d_pC_per_N": 5.7, "largest_shear_d_pC_per_N": 14.2, "size_of_hydrostatic_d_pC_per_N": 0.0, "largest_longitudinal_g_mV_m_per_N": 68.1, "largest_thickness_coupling_k2_percent": 0.8, "largest_shear_thickness_coupling_k2_percent": 5.5, "largest_clamped_film_e31f_C_per_m2": 0.37, "largest_harvesting_figure_GPa": 1.7, "e_C_per_m2": {"e14": 0.33, "e15": -0.02, "e31": 0.03, "e36": 0.05}, "d_pC_per_N": {"d14": 14.2, "d15": -0.7, "d31": 0.8, "d36": 1.2}, "elastic_constants_GPa": {"C11": 98.8, "C12": 62.2, "C13": 60.7, "C33": 81.9, "C44": 23.4, "C66": 37.2, "C16": -0.2}}, "structure": {"cell": {"a": 5.668, "c": 9.839}, "sites": [["Ag", "2a", 0, 0, 0], ["Ag", "2c", 0, 0.5, 0.25], ["Be", "2b", 0, 0, 0.5], ["Ge", "2d", 0, 0.5, 0.75], ["S", "8g", 0.1941, 0.2425, 0.6193]], "relaxed_in": "r²SCAN", "starting_structure": "a calculated one, made by putting other elements into a structure from the Materials Project or the Crystallography Open Database and relaxing it with the learned potential PET-OMat"}, "ground_state": {"method": "r²SCAN", "program": "dft", "energy_above_hull_meV_per_atom": 0, "magnetic_order": "none"}, "notes_on_the_results": {"notes": ["The longitudinal e is largest in size along (x, y, z) = (0.58, 0.58, 0.58), at +0.27 C/m². Of that, −0.63 comes from the electrons with the atoms held, and +0.90 from the atoms' shifts.", "A plate's most nearly longitudinal thickness vibration has a coupling k² of up to 0.8%, with the plate's normal along (x, y, z) = (0.56, 0.56, 0.62). Along it, the static permittivity with the cell held is 9.1, and the stiffness against stretching is 108 GPa. A shear thickness vibration's k² is up to 5.5%, with the normal along (x, y, z) = (0.69, 0.72, 0.00).", "In a film that its substrate holds in the plane, the transverse coefficient e₃₁,f, which is the charge on its faces for a stretch in the plane, is up to 0.37 C/m² in size, with the film's normal along (x, y, z) = (0.60, 0.50, 0.62). The harvesting figure e₃₁,f²/ε is up to 1.7 GPa, with the normal along (x, y, z) = (0.60, 0.50, 0.63), where the film's relative permittivity is 9.2.", "In size, the largest longitudinal d is 5.7 pC/N, along (x, y, z) = (0.58, 0.58, 0.58). The largest voltage coefficient g of a plate with electrodes on its faces, which is d over the free crystal's permittivity, both along its normal, is 68.1 mV m/N, along (x, y, z) = (0.57, 0.57, 0.59). The largest shear coefficient of any cut is 14.2 pC/N in size, with the field along a, and the shear in the plane normal to the field. The crystal isn't polar, so an equal pressure on all sides gives no polarisation."]}, "run_times": {"this_property": ["r²SCAN DFPT Γ-point phonons, permittivity and Born charges with their ground state (8 atoms, 5×5×5 k-mesh, 6×6×6 k-mesh for the field's response in a reduced basis): 1.9 min on 16 vCPUs (AMD EPYC).", "r²SCAN single point with Berry-phase polarisation, 5 runs (8 atoms, 6×6×6 k-mesh): 15 to 33 s each on 4 vCPUs (AMD EPYC), summing to 2.1 min.", "Together these used 39 vCPU-minutes."]}}